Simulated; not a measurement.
{"formula": "Li2SrPbBr6", "space_group": "R3", "property": "electric field gradients and quadrupole couplings", "method": {"name": "r²SCAN+rVV10", "program": "dft", "known_error": "In our tests on 74 crystals, 83 quadrupole couplings of various elements lay typically 10% from the measured ones, and within 25% four times in five, though small ones can be far off."}, "notes": ["The gradients are for atoms at rest. Vzz is the tensor's principal value of largest size. A coupling is the size of eQVzz/h, for the isotope's tabulated quadrupole moment Q (Stone, IAEA, INDC(NDS)-0833, 2021). A site's number counts its element's sites in the structure's order.", "Spin–orbit coupling is left out, which can move the gradients at and beside Pb. In our tests it moved some heavy elements' by next to nothing, and Bi's in Bi₂Se₃ by over half.", "We haven't compared a gradient at Pb with measurement, so the known error doesn't cover it.", "The remaining notes are on the crystal's structure and ground state.", "Without spin–orbit coupling, the gap in r²SCAN+rVV10 of a halide of Tl or Pb is typically about 10% too narrow.", "With spin–orbit coupling a gap in r²SCAN+rVV10 is usually too narrow, so it needn't be nearer the real one than the gap without."], "values": {"sites": {"Li1": {"Vzz_1e21_V_per_m2": 0.01, "asymmetry": 0.0, "isotope": "7Li", "quadrupole_coupling_size_MHz": 0.01, "highest_NQR_line_MHz": 0.005}, "Li2": {"Vzz_1e21_V_per_m2": 0.013, "asymmetry": 0.0, "isotope": "7Li", "quadrupole_coupling_size_MHz": 0.012, "highest_NQR_line_MHz": 0.006}, "Sr": {"Vzz_1e21_V_per_m2": 2.32, "asymmetry": 0.0, "isotope": "87Sr", "quadrupole_coupling_size_MHz": 17.1, "highest_NQR_line_MHz": 2.86}, "Pb": {"Vzz_1e21_V_per_m2": 3.7, "asymmetry": 0.0}, "Br1": {"Vzz_1e21_V_per_m2": 8.41, "asymmetry": 0.62, "Vzz_axis": "at 86° to its shortest bond (to Li)", "isotope": "79Br", "quadrupole_coupling_size_MHz": 62.7, "highest_NQR_line_MHz": 33.3}, "Br2": {"Vzz_1e21_V_per_m2": 7.9, "asymmetry": 0.72, "Vzz_axis": "at 63° to its shortest bond (to Li)", "isotope": "79Br", "quadrupole_coupling_size_MHz": 59.0, "highest_NQR_line_MHz": 31.9}}}, "structure": {"cell": {"a": 7.269, "c": 18.911}, "sites": [["Li", "3a", 0, 0, 0], ["Li", "3a", 0, 0, 0.4958], ["Sr", "3a", 0, 0, 0.2034], ["Pb", "3a", 0, 0, 0.7004], ["Br", "9b", 0.0057, 0.3952, 0.2575], ["Br", "9b", 0.0046, 0.6103, 0.7566]], "relaxed_in": "r²SCAN+rVV10", "starting_structure": "a calculated one from the Alexandria database"}, "ground_state": {"method": "r²SCAN+rVV10", "program": "dft", "energy_above_hull_meV_per_atom": 39, "magnetic_order": "none"}, "notes_on_the_results": {"notes": ["By Löwdin's projections, Br1's p orbital along the axis of Vzz holds 1.76 electrons, and the two across it 1.88 each on average; Br2's p orbital along the axis of Vzz holds 1.77 electrons, and the two across it 1.88 each on average. These counts move charge from anions to cations, so they compare only between sites with like neighbours, and to about 0.03 electron. In our tests an imbalance of under 0.2 electron followed the gradient poorly."]}, "run_times": {"this_property": ["r²SCAN+rVV10 single point with electric field gradients (10 atoms, 5×5×5 k-mesh): 47 s on 4 vCPUs (Intel Xeon).", "r²SCAN+rVV10 single point (10 atoms, 5×5×5 k-mesh): 55 s on 4 vCPUs (Intel Xeon).", "Together these used 6.8 vCPU-minutes."]}}